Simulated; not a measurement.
{"material": "Pd₃In₇ with Ni on 2 of 6 Pd sites and Sn on 1 of 14 In sites", "family": "alloyed compounds of solder joints and wire bonds", "design": {"compound": "Pd3In7", "pad_additive": "Ni", "pad_percent": 30, "solder_additive": "Sn", "solder_percent": 10}, "formula": "Pd4Ni2In13Sn", "started_from": "a structure of the plain compound from a list of calculated crystals, which a learned potential may have relaxed", "space_group_of_that_start": "Im-3m", "method": "r²SCAN, at 0 K, with the cell and atoms relaxed and without spin–orbit coupling", "check_against_measurements": {"summary": "For plain compounds the change of volume passed its check against diffraction, where differences between two missed by 1.6 percentage points (root mean square, 106 crystals), or 2.1 for those of Fe and Co (19). So did an additive's effect on it in alloys without Fe or Co, missing by 0.8 in 10 series. The heat was compared with calorimetry on 52 crystals, and on 11 additions, whose effects it missed by 3.7 kJ for each mole of atoms, against a bar of 2.5, and the energy above rivals is unchecked.", "properties": {"change of volume": {"bar": "missed, with an error in an additive's effect of 1.01 percentage points in alloys with Fe or Co, the only ones that missed, against a bar of 1 and 1.7 for predicting no change", "least_change_taken_as_resolved": "2.2 percentage points"}, "heat of reaction": {"bar": "missed, with an error in a change of 11 kJ for each mole of atoms, against a bar of 8 and 27 for predicting no change", "least_change_taken_as_resolved": "11.1 kJ/mol of atoms"}}}, "warnings": "The compound is in the lowest of the ordered structures that were tried, which isn't always the one that is known, and it may form only when hot or under pressure. Most measured compounds of Cu, Ni, Fe and Co give out more heat than is calculated, so a positive heat needn't mean that one doesn't form. The rivals are the elements and a list of binary compounds, calculated in the same way, with no solid solutions or ternary compounds. Phonons aren't tested.", "volume_change_on_forming_from_the_solid_elements_percent": -7.78, "heat_of_formation_kJ_per_mole_of_atoms": -35.82, "energy_above_its_rivals_kJ_per_mole_of_atoms": -0.18, "rivals_lowest_mixture_by_shares_of_the_atoms": {"Sn": 0.021, "Ni3In7": 0.262, "Ni3Sn4": 0.05, "Pd3In7": 0.667}, "largest_move_of_an_atom_on_relaxing_angstrom": 0.1, "largest_strain_of_the_cells_shape_percent": 0.8, "passes_the_test_of_stability": true, "test_of_stability": "On relaxing, no atom moves by over 0.6 Å and the cell's shape strains by at most 12%. The crystal also lies at most 5 kJ for each mole of atoms above its rivals, or, if the compound without additives already lies above its own rivals, at most 5 kJ more than that.", "volume_cubic_angstrom_per_atom": 20.741, "density_g_per_cm3": 8.624, "structure_before_relaxing": {"cell_angstrom": [[4.6961, -6.6412, 0.0], [4.6961, 6.6412, 0.0], [-4.6961, 0.0, 6.6412]], "symbols": ["In", "In", "In", "In", "In", "In", "In", "In", "In", "In", "In", "In", "Sn", "In", "Ni", "Pd", "Ni", "Pd", "Pd", "Pd"], "fractional_positions": [[0.25, 0.75, 0.5], [0.0, 0.0, 0.67662], [-0.0, -0.0, 0.32338], [0.25, 0.5, 0.75], [0.5, 0.75, 0.25], [0.0, 0.32338, 0.0], [0.67662, 0.0, 0.0], [0.67662, 0.67662, 0.67662], [0.5, 0.25, 0.75], [0.0, 0.67662, 0.0], [0.32338, 0.0, 0.0], [0.75, 0.5, 0.25], [0.32338, 0.32338, 0.32338], [0.75, 0.25, 0.5], [0.34711, 0.34711, 0.0], [-0.0, 0.34711, 0.34711], [0.65289, 0.65289, 0.0], [0.34711, 0.0, 0.34711], [0.65289, 0.0, 0.65289], [-0.0, 0.65289, 0.65289]]}, "structure_after_relaxing": {"cell_angstrom": [[4.6622, -6.6617, 0.0097], [4.6622, 6.6617, 0.0097], [-4.6485, 0.0, 6.6684]], "symbols": ["In", "In", "In", "In", "In", "In", "In", "In", "In", "In", "In", "In", "Sn", "In", "Ni", "Pd", "Ni", "Pd", "Pd", "Pd"], "fractional_positions": [[0.24842, 0.75309, 0.49966], [0.00914, 0.00914, 0.68276], [-0.0126, -0.0126, 0.31706], [0.25458, 0.50011, 0.7587], [0.50087, 0.74791, 0.24402], [0.00539, 0.32597, -0.00399], [0.67362, -0.0092, 0.00028], [0.67432, 0.67432, 0.68442], [0.50011, 0.25458, 0.7587], [-0.0092, 0.67362, 0.00028], [0.32597, 0.00539, -0.00399], [0.74791, 0.50087, 0.24402], [0.32875, 0.32875, 0.31696], [0.75309, 0.24842, 0.49966], [0.35675, 0.35675, 0.00665], [0.00544, 0.34739, 0.34717], [0.64138, 0.64138, -0.00177], [0.34739, 0.00544, 0.34717], [0.65071, -0.00203, 0.65113], [-0.00203, 0.65071, 0.65113]]}, "additives_sites": "One ordered arrangement, the lowest that the learned potential PET-MAD found on relaxing candidates. It also gave the starting volume.", "run_times": ["search of arrangements with the learned potential PET-MAD (20 atoms): 73 s on 16 vCPUs (AMD EPYC).", "r²SCAN relaxation of the cell, 2 runs (20 atoms): 294 to 942 s each on 16 vCPUs (AMD EPYC, Intel Xeon).", "r²SCAN bands in the DFT code (20 atoms): 121 s on 16 vCPUs (AMD EPYC)."]}